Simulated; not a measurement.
{"material": "amorphous SiO₂/largely crystalline HfO₂ with an oxide layer of 50% Mg and 50% U", "family": "dipole layers between amorphous silica and largely crystalline hafnia", "design": {"dopant": "U", "codopant": "Mg", "share": 50}, "added_cations_1e14_per_cm2": {"Mg": 3.63, "U": 3.63}, "method": "Learned potentials made this structure. NEP89 quenched the two films, and PET-MAD relaxed them, and then, with every mass set to 25 u, melted the middle of the stack at 5000 K, held it at 3200 K for 4.5 ps, cooled it to 1400 K in 9 ps and then to 100 K, and relaxed it. r²SCAN at 500 eV (PAW, Γ point, dipole correction) then relaxed it for up to 12 steps, towards 0.12 eV/Å. Atoms tagged 0 stayed where the potentials put them, and those tagged 2 moved as one body. The undoped stacks' and crystalline oxides' values were calculated beforehand in the DFT code, with the same PAW files. A threshold shift is the vacuum step of a blank, which is the same stack with a layer of HfO₂, less this stack's.", "check_against_measurements": "This method missed its check: for six elements, differences between mean shifts were 0.32 V off, where 0.25 was allowed and predicting no change gives 0.44. That supports a large change's direction, and not its size. The other quantities are unchecked. No measured shift was compared for U.", "limits": "There is no silicon channel, gate metal or fixed charge, and the layer was put at the interface by hand. The potentials have no explicit long-range electrostatics. PET-MAD's energies favour large dipoles more than r²SCAN's do, so it probably exaggerates differences between layers. The slab's free faces can set its gap. The melt's height is fixed by an assumed volume for each oxide, which the added thickness mostly repeats.", "note": "This is one small glass. Its step scatters from glass to glass by 0.6 to 1.2 V, depending on the layer, so only the mean of many is a prediction. A state's shares are as the DFT code divides it among the atoms, and another division would give other shares.", "zero_of_the_shifts": "The blank only adds HfO₂ to HfO₂, which should shift nothing, yet its vacuum step lies 0.26 ± 0.05 V from that of the stack with no layer, for an unknown cause. So the zero of these shifts is unsure by about that much, and those from the blank were mostly more negative than the measured ones.", "threshold_shift_of_all_cells_V": {"mean": -0.366, "standard_error": 0.068, "cells": 126, "mean_from_the_stack_with_no_layer": -0.092}, "r2SCAN": {"vacuum_step_hafnia_less_silica_eV": -0.054, "slab_gap_eV": 1.372, "highest_filled_state_shares": {"O": 0.94, "Si": 0.0, "Hf": 0.06, "Mg": 0.0, "U": 0.0}, "lowest_empty_state_shares": {"O": 0.1, "Si": 0.0, "Hf": 0.0, "Mg": 0.0, "U": 0.89}, "threshold_shift_V": -0.83, "largest_force_left_eV_per_angstrom": 0.117, "dopants": {"Mg": {"effective_coordination_number": 4.42, "oxygen_bond_angstrom": 2.034, "share_of_its_oxygens_on_Si": 0.25, "share_of_its_oxygens_on_Hf": 0.44}, "U": {"effective_coordination_number": 4.23, "oxygen_bond_angstrom": 1.998, "share_of_its_oxygens_on_Si": 0.0, "share_of_its_oxygens_on_Hf": 0.44}}, "Si_O_Si_bridges": 46, "oxygens_on_one_Si": 4, "O_O_bonds": 0}, "structure_from_the_learned_potentials": {"cell_angstrom": [10.5, 10.5, 29.0], "elements": "O Si O O O O Si O O O Si O O Si O O Si Si Si O O Si O O O Si Si O Si O O O Si O O Si Si O O Si O Si O Si O O O O Si Si O O Si O O Si O O Si O O O O O O O Si O O O Si O O O Hf O O O O O Hf O O Hf O O Hf O O O Hf O O O Hf O O O Hf O Hf O O O O O O O O O O O Hf O O Hf Hf Hf O O Hf O O Hf Hf Hf Hf Hf Hf Hf O O O Hf Hf Hf O O O O O O Hf O O Mg O Mg U U Mg U O O O O O O O O O O O O O Mg O U", "tags": "010010001011001101110100101100110100100110001000000100100001011101101111112212221112112212212112212111222112122222112122222121222111111121111212111111111111111111111111", "positions_angstrom": [[7.891, 5.193, 6.206], [9.381, 1.714, 10.209], [6.822, 0.282, 7.936], [1.609, 0.13, 7.886], [1.675, 1.647, 10.247], [0.536, 1.276, 5.765], [8.693, 3.921, 6.87], [8.406, 7.182, 7.907], [0.771, 2.69, 12.75], [0.491, 7.145, 7.8], [9.058, 4.57, 9.964], [7.838, 1.774, 9.74], [2.058, 3.404, 5.256], [9.74, 7.282, 8.846], [9.811, 6.026, 9.967], [6.983, 8.802, 9.764], [4.563, 2.6, 8.145], [1.796, 8.315, 12.738], [3.798, 4.062, 10.566], [7.617, 4.611, 10.651], [5.439, 8.671, 7.639], [9.65, 9.312, 11.255], [3.94, 5.146, 5.117], [1.858, 6.798, 5.527], [3.167, 5.264, 9.697], [4.308, 0.776, 5.816], [6.278, 5.475, 10.622], [8.766, 6.354, 18.087], [6.03, 9.64, 8.79], [7.02, 7.79, 5.733], [2.81, 8.961, 11.6], [2.937, 1.079, 12.515], [7.302, 1.797, 8.202], [9.793, 8.63, 9.758], [4.41, 7.724, 5.372], [0.564, 7.515, 6.203], [6.846, 8.377, 11.33], [9.622, 7.086, 5.575], [4.414, 2.258, 5.067], [1.957, 2.116, 11.82], [9.664, 0.458, 11.198], [1.221, 1.483, 8.689], [6.127, 2.892, 8.242], [3.434, 6.524, 5.853], [5.668, 5.82, 9.134], [3.928, 3.719, 7.19], [5.436, 10.142, 5.459], [4.317, 1.161, 7.408], [8.194, 6.815, 6.327], [3.628, 3.622, 5.601], [8.135, 2.38, 6.918], [1.161, 0.398, 18.405], [0.884, 2.815, 6.185], [3.536, 6.479, 7.463], [10.109, 1.394, 8.804], [1.424, 10.497, 6.265], [8.848, 4.271, 8.431], [2.868, 0.084, 5.528], [5.616, 8.594, 6.022], [9.785, 3.272, 10.646], [0.703, 9.109, 5.946], [6.685, 6.782, 11.463], [2.695, 3.655, 11.671], [4.749, 10.122, 9.732], [10.112, 3.799, 6.097], [4.01, 2.75, 9.645], [4.116, 6.359, 8.95], [1.507, 2.741, 7.702], [1.904, 6.689, 12.989], [8.225, 8.91, 11.951], [4.189, 8.984, 10.795], [4.064, 7.681, 9.846], [10.277, 8.571, 19.784], [1.793, 8.332, 17.901], [10.113, 0.585, 22.403], [8.366, 9.969, 22.116], [10.196, 0.909, 20.337], [6.614, 9.647, 23.928], [8.364, 7.245, 21.924], [8.361, 1.995, 21.917], [9.724, 10.271, 18.804], [2.129, 9.124, 14.104], [6.875, 9.688, 16.354], [4.862, 8.499, 23.505], [10.21, 6.096, 20.274], [2.916, 10.24, 16.388], [1.362, 8.501, 23.509], [1.362, 4.722, 22.119], [0.475, 7.302, 15.6], [4.862, 9.97, 22.114], [8.362, 3.246, 23.503], [1.131, 4.632, 14.67], [8.363, 4.72, 22.117], [10.236, 2.821, 16.473], [8.614, 7.33, 19.868], [3.114, 1.954, 23.872], [3.117, 7.205, 23.881], [9.662, 9.279, 16.862], [6.613, 5.834, 22.408], [3.14, 0.778, 20.176], [3.827, 2.357, 16.537], [8.264, 0.843, 17.843], [4.86, 4.722, 22.117], [6.609, 7.206, 23.876], [6.612, 1.954, 23.87], [3.071, 6.042, 20.159], [3.517, 7.275, 15.852], [4.859, 7.246, 21.921], [5.034, 8.797, 18.371], [4.86, 1.995, 21.917], [10.109, 1.953, 23.876], [1.362, 9.97, 22.116], [3.112, 0.585, 22.402], [1.359, 7.248, 21.926], [2.391, 2.024, 15.118], [4.868, 2.199, 19.842], [8.364, 8.498, 23.507], [6.527, 10.383, 18.322], [3.111, 9.647, 23.929], [1.359, 1.998, 21.919], [4.861, 3.246, 23.503], [10.114, 9.645, 23.932], [10.11, 7.203, 23.885], [3.138, 4.601, 18.52], [10.112, 5.836, 22.41], [1.449, 2.002, 19.751], [1.361, 3.248, 23.505], [6.614, 0.583, 22.401], [3.111, 5.836, 22.409], [3.273, 0.423, 14.421], [8.604, 8.429, 14.574], [3.13, 3.392, 20.142], [6.293, 0.711, 20.163], [6.455, 4.774, 18.683], [4.652, 7.397, 19.85], [3.002, 9.955, 18.412], [6.612, 4.394, 23.93], [1.449, 5.612, 17.919], [9.303, 5.237, 15.875], [2.333, 2.738, 17.919], [4.934, 3.505, 18.038], [10.112, 4.394, 23.933], [1.379, 7.293, 19.599], [3.11, 4.394, 23.932], [5.424, 8.944, 11.894], [0.548, 2.398, 14.719], [4.772, 6.089, 18.253], [1.156, 9.2, 16.052], [9.871, 4.284, 17.66], [8.762, 7.206, 16.012], [1.334, 4.737, 12.7], [8.548, 0.128, 15.568], [0.026, 3.446, 19.312], [3.024, 8.569, 20.042], [6.253, 3.65, 20.187], [3.401, 4.479, 16.236], [5.124, 4.579, 11.337], [7.861, 9.065, 19.139], [4.688, 0.978, 18.051], [7.796, 1.363, 14.463], [10.409, 0.46, 14.99], [6.848, 6.767, 16.202], [7.899, 3.793, 17.817], [6.655, 6.421, 20.091], [4.844, 1.29, 15.181], [5.21, 7.564, 16.794], [0.316, 8.725, 12.181], [2.153, 6.025, 15.501]]}, "structure_after_r2SCAN": {"cell_angstrom": [10.5, 10.5, 29.0], "elements": "O Si O O O O Si O O O Si O O Si O O Si Si Si O O Si O O O Si Si O Si O O O Si O O Si Si O O Si O Si O Si O O O O Si Si O O Si O O Si O O Si O O O O O O O Si O O O Si O O O Hf O O O O O Hf O O Hf O O Hf O O O Hf O O O Hf O O O Hf O Hf O O O O O O O O O O O Hf O O Hf Hf Hf O O Hf O O Hf Hf Hf Hf Hf Hf Hf O O O Hf Hf Hf O O O O O O Hf O O Mg O Mg U U Mg U O O O O O O O O O O O O O Mg O U", "tags": "010010001011001101110100101100110100100110001000000100100001011101101111112212221112112212212112212111222112122222112122222121222111111121111212111111111111111111111111", "positions_angstrom": [[7.891, 5.193, 6.206], [9.378, 1.712, 10.199], [6.822, 0.282, 7.936], [1.609, 0.13, 7.886], [1.667, 1.678, 10.235], [0.536, 1.276, 5.765], [8.693, 3.921, 6.87], [8.406, 7.182, 7.907], [0.739, 2.749, 12.706], [0.491, 7.145, 7.8], [9.058, 4.57, 9.962], [7.837, 1.772, 9.735], [2.058, 3.404, 5.256], [9.74, 7.282, 8.846], [9.8, 6.031, 9.96], [6.986, 8.804, 9.759], [4.563, 2.6, 8.145], [1.813, 8.362, 12.718], [3.798, 4.07, 10.563], [7.615, 4.601, 10.642], [5.439, 8.671, 7.639], [9.653, 9.308, 11.249], [3.94, 5.146, 5.117], [1.858, 6.798, 5.527], [3.169, 5.265, 9.687], [4.308, 0.776, 5.816], [6.28, 5.469, 10.618], [9.142, 6.686, 17.953], [6.03, 9.64, 8.79], [7.02, 7.79, 5.733], [2.798, 8.985, 11.546], [2.909, 1.117, 12.48], [7.302, 1.797, 8.202], [9.794, 8.634, 9.748], [4.41, 7.724, 5.372], [0.564, 7.515, 6.203], [6.849, 8.375, 11.324], [9.622, 7.086, 5.575], [4.414, 2.258, 5.067], [1.935, 2.161, 11.799], [9.665, 0.454, 11.184], [1.221, 1.483, 8.689], [6.127, 2.892, 8.242], [3.434, 6.524, 5.853], [5.671, 5.808, 9.126], [3.928, 3.719, 7.19], [5.436, 10.142, 5.459], [4.317, 1.161, 7.408], [8.194, 6.815, 6.327], [3.628, 3.622, 5.601], [8.135, 2.38, 6.918], [1.051, 0.595, 18.335], [0.884, 2.815, 6.185], [3.536, 6.479, 7.463], [10.108, 1.388, 8.794], [1.424, 10.497, 6.265], [8.848, 4.271, 8.431], [2.868, 0.084, 5.528], [5.616, 8.594, 6.022], [9.786, 3.267, 10.622], [0.703, 9.109, 5.946], [6.691, 6.779, 11.451], [2.686, 3.684, 11.664], [4.751, 10.127, 9.721], [10.112, 3.799, 6.097], [4.014, 2.755, 9.646], [4.124, 6.357, 8.947], [1.507, 2.741, 7.702], [1.936, 6.737, 12.98], [8.232, 8.896, 11.942], [4.191, 8.989, 10.779], [4.081, 7.68, 9.836], [10.166, 8.774, 19.806], [1.654, 8.529, 17.847], [10.007, 0.769, 22.343], [8.26, 10.153, 22.056], [10.088, 1.129, 20.268], [6.508, 9.831, 23.868], [8.258, 7.429, 21.864], [8.255, 2.18, 21.857], [9.635, 10.444, 18.79], [2.156, 9.198, 14.056], [6.731, 9.934, 16.281], [4.756, 8.683, 23.446], [10.11, 6.274, 20.233], [2.836, 10.41, 16.341], [1.256, 8.685, 23.449], [1.256, 4.906, 22.059], [0.427, 7.469, 15.523], [4.756, 10.154, 22.054], [8.256, 3.43, 23.443], [1.085, 4.763, 14.694], [8.257, 4.904, 22.057], [9.882, 2.718, 16.236], [8.53, 7.496, 19.83], [3.008, 2.138, 23.813], [3.011, 7.389, 23.821], [9.573, 9.449, 16.833], [6.507, 6.018, 22.348], [3.011, 0.955, 20.102], [3.709, 2.521, 16.479], [8.171, 0.994, 17.785], [4.754, 4.906, 22.058], [6.503, 7.39, 23.816], [6.506, 2.138, 23.811], [2.938, 6.219, 20.104], [3.511, 7.436, 15.76], [4.753, 7.43, 21.861], [4.922, 8.973, 18.338], [4.754, 2.18, 21.857], [10.003, 2.137, 23.816], [1.256, 10.155, 22.056], [3.006, 0.769, 22.342], [1.253, 7.432, 21.867], [2.302, 2.134, 15.039], [4.77, 2.368, 19.794], [8.258, 8.682, 23.447], [6.42, 10.534, 18.262], [3.005, 9.831, 23.869], [1.253, 2.182, 21.859], [4.755, 3.43, 23.443], [10.008, 9.829, 23.872], [10.004, 7.387, 23.825], [3.033, 4.794, 18.472], [10.006, 6.02, 22.351], [1.335, 2.183, 19.688], [1.255, 3.433, 23.445], [6.508, 0.767, 22.341], [3.005, 6.021, 22.35], [3.246, 0.533, 14.405], [8.37, 8.498, 14.647], [2.999, 3.553, 20.054], [6.181, 0.878, 20.092], [6.306, 4.959, 18.589], [4.521, 7.573, 19.804], [2.896, 10.121, 18.379], [6.506, 4.579, 23.871], [1.407, 5.81, 17.78], [9.259, 5.315, 15.786], [2.141, 2.985, 17.794], [4.799, 3.682, 17.948], [10.006, 4.578, 23.873], [1.246, 7.478, 19.55], [3.004, 4.579, 23.873], [5.423, 8.936, 11.88], [0.443, 2.344, 14.619], [4.609, 6.271, 18.21], [1.07, 9.404, 15.966], [9.883, 4.318, 17.382], [8.74, 7.402, 16.118], [1.352, 4.773, 12.733], [8.49, 0.319, 15.542], [-0.128, 3.578, 19.084], [2.908, 8.744, 19.988], [6.125, 3.828, 20.092], [3.345, 4.68, 16.112], [5.119, 4.588, 11.338], [7.758, 9.192, 19.042], [4.561, 1.159, 17.993], [7.822, 1.438, 14.283], [10.391, 0.417, 14.869], [6.85, 6.869, 16.574], [7.902, 4.179, 17.828], [6.586, 6.59, 19.955], [4.773, 1.488, 15.141], [5.15, 7.733, 16.78], [0.316, 8.728, 12.177], [2.096, 6.208, 15.487]]}, "run_times": ["melt and quench of 2 cells with the learned potential PET-MAD, 64 runs (168 atoms): 2,465 to 4,937 s each on 4 vCPUs (AMD EPYC, Intel Xeon).", "r²SCAN relaxation, 128 runs (168 atoms): 427 to 2,432 s each on 16 vCPUs (AMD EPYC, Intel Xeon).", "HSE06 single point, 4 runs (168 atoms): 837 to 1,033 s each on 16 vCPUs (AMD EPYC)."]}